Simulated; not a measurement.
{"formula": "VFe5Al2", "space_group": "I4/mmm", "property": "Bader charges", "method": {"name": "r²SCAN, with Bader's analysis of the density", "program": "our DFT code", "known_error": "In our tests on over 100 crystals, our DFT code's and VASP's mean charges of an element differed by 0.01 e in the median, and by about 0.3 e at most, in perchlorates, where our DFT code's match a calculation with all the electrons."}, "notes": ["Sites are numbered by element in the order of the structure's list, and are given only where an element's atoms differ by 0.05 e or more.", "A Bader charge is not an oxidation state: in a salt it's usually smaller, and in an alloy it also counts how the atoms share the space.", "Our own script averages the atoms' charges, and gives any maximum of the density on a bond between two like atoms of a non-metal or metalloid to those atoms.", "Electrons between the atoms, as in an electride, count as an atom's unless the density has a maximum there.", "The remaining notes are on the crystal's structure and ground state.", "r²SCAN puts the magnetic metals Cr, Fe and Co too low in energy beside many of their compounds, so one that has been made can seem unstable, most of all where that element is among its competing phases.", "r²SCAN can give a metal moments that are too large, or that the real one lacks, and can choose the wrong order."], "values": {"mean_charges_e": {"V": 0.84, "Fe": -0.65, "Al": 1.21}, "charges_of_unlike_sites_e": {"Fe1": -0.12, "Fe2": -0.79}, "mean_basin_volumes_Å3": {"V": 10.4, "Fe": 14.5, "Al": 8.5}}, "structure": {"cell": {"a": 4.275, "c": 10.939}, "sites": [["V", "2a", 0, 0, 0], ["Fe", "2b", 0, 0, 0.5], ["Fe", "8g", 0, 0.5, 0.121], ["Al", "4e", 0, 0, 0.2537]], "relaxed_in": "r²SCAN", "starting_structure": "a calculated one from the Alexandria database"}, "ground_state": {"method": "r²SCAN", "program": "our DFT code", "energy_above_hull_meV_per_atom": 92, "magnetic_order": "ferrimagnetic"}, "run_times": {"this_property": ["Our DFT code, r²SCAN single point with Bader charges (8 atoms, 864 k-points, spin-polarised): 77 s on 4 vCPUs (Intel Xeon)."]}}